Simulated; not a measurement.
{"material": "amorphous Y₀.₇Al₀.₃O₁.₅ on GaN", "family": "amorphous insulators on GaN and silicon carbide", "design": {"channel": "GaN", "host": "Y", "guest": "Al", "share": 0.3, "nitrogen": 0}, "what": "one periodic stack of amorphous Y₀.₇Al₀.₃O₁.₅ and GaN(0001), with two interfaces", "formula": "Al13Ga120Y31H18N120O75", "method": "Quenched from the melt with the learned potential PET-MAD, and partly relaxed in r²SCAN with the channel's inner planes held. The barriers use this stack's line-up, HSE06 edges for the channel, and dielectric-dependent PBE0 edges for the vibrating glass. The channel is two mirrored halves, whose backs are capped with hydrogen and face each other across a gap.", "check_against_measurements": {"summary": "Barriers for holes were compared with 18 photoemission values from three groups, mostly of simple oxides on GaN. A change of insulator within one group's values was 0.63 eV off, against 1.03 eV for predicting no change, but among the metal oxides alone it was hardly better than predicting no change. Barriers for electrons failed the same check (1.6 eV off, no better than no change), and oxynitrides, the interface's own dipole and the other properties are unchecked.", "properties": {"barrier for holes": {"bar": "missed, with an error in a change of 0.63 eV, where 0.5 was allowed and predicting no change gives 1.03", "least_change_taken_as_resolved": "0.65 eV"}}, "failed": {"barrier for electrons": "an error in a change of 1.63 eV, against a bar of 0.50 and 1.60 for predicting no change"}}, "known_limit": "Against 12 measured cases on GaN and SiC, ten of this method's conduction edges were within about 0.8 eV, as often high as low. MgO's was about 3 eV too low, and that of an oxide of Al and Ti 1.5 eV too high. So a change in the barrier for electrons between insulators was no better than predicting none.", "caveats": ["By our own rule, a cell is partly crystallised if its cations' strongest Bragg peak is over half a perfect crystal's. Glassy ones have 0.15 to 0.4 of it, and some lie between.", "The hybrid's gaps of these glasses can miss those of real films by about 2 eV either way. Silica's is 9.9 eV against a measured 8.9 (Afanas'ev and Stesmans, 2000), and MgO's barriers on GaN are 2.3 eV for holes and 0.1 for electrons, against a measured 1.2 and 2.8 (Supardan and colleagues, 2019)."], "quench_ps": 13.8, "partly_crystallised": false, "strongest_bragg_peak_of_the_cations": 0.23, "barriers_ev": {"electrons": 1.89, "holes": 0.835}, "r2scan_gap_at_one_k_point_ev": 2.247, "largest_force_left_ev_angstrom": 0.714, "structure_from_learned_potential": {"lattice_angstrom": [[9.567, 5.524, 0.0], [-9.567, 5.524, 0.0], [0.0, 0.0, 46.664]], "sites_fractional": [["Ga", 0.0062, 0.5005, 0.597], ["Ga", 0.174, 0.8368, 0.6032], ["Ga", 0.9992, 0.9968, 0.6056], ["Ga", 0.1727, 0.3349, 0.602], ["Ga", 0.3395, 0.67, 0.5971], ["Ga", 0.3358, 0.1667, 0.6012], ["Ga", 0.5086, 0.5009, 0.5975], ["Ga", 0.6687, 0.8342, 0.602], ["Ga", 0.5056, 0.0052, 0.6024], ["Ga", 0.6721, 0.3335, 0.6013], ["Ga", 0.8376, 0.6666, 0.5992], ["Ga", 0.8384, 0.164, 0.6016], ["N", 0.1704, 0.6711, 0.5862], ["N", 0.3387, 0.0015, 0.5879], ["N", 0.1651, 0.1643, 0.5892], ["N", 0.3386, 0.4991, 0.5864], ["N", 0.5068, 0.8402, 0.5875], ["N", 0.5058, 0.3307, 0.5868], ["N", 0.6737, 0.6718, 0.5864], ["N", 0.8366, 0.9977, 0.5883], ["N", 0.6729, 0.1687, 0.5879], ["N", 0.8362, 0.4989, 0.5868], ["N", 0.0053, 0.8352, 0.5887], ["N", 0.0047, 0.3308, 0.5875], ["Ga", 0.1671, 0.6686, 0.5448], ["Ga", 0.3341, 0.9998, 0.5461], ["Ga", 0.1655, 0.1655, 0.5466], ["Ga", 0.3331, 0.4989, 0.5449], ["Ga", 0.5022, 0.8357, 0.5455], ["Ga", 0.5006, 0.3319, 0.5452], ["Ga", 0.6679, 0.6684, 0.5449], ["Ga", 0.8344, 0.9994, 0.5463], ["Ga", 0.6673, 0.1667, 0.5459], ["Ga", 0.8327, 0.4994, 0.5449], ["Ga", 0.0016, 0.8349, 0.5464], ["Ga", 0.0005, 0.3317, 0.5454], ["N", 0.0, 0.5, 0.5319], ["N", 0.1667, 0.8333, 0.5319], ["N", 0.0, 0.0, 0.5319], ["N", 0.1667, 0.3333, 0.5319], ["N", 0.3333, 0.6667, 0.5319], ["N", 0.3333, 0.1667, 0.5319], ["N", 0.5, 0.5, 0.5319], ["N", 0.6667, 0.8333, 0.5319], ["N", 0.5, 0.0, 0.5319], ["N", 0.6667, 0.3333, 0.5319], ["N", 0.8333, 0.6667, 0.5319], ["N", 0.8333, 0.1667, 0.5319], ["Ga", 0.0, 0.5, 0.49], ["Ga", 0.1667, 0.8333, 0.49], ["Ga", 0.0, 0.0, 0.49], ["Ga", 0.1667, 0.3333, 0.49], ["Ga", 0.3333, 0.6667, 0.49], ["Ga", 0.3333, 0.1667, 0.49], ["Ga", 0.5, 0.5, 0.49], ["Ga", 0.6667, 0.8333, 0.49], ["Ga", 0.5, 0.0, 0.49], ["Ga", 0.6667, 0.3333, 0.49], ["Ga", 0.8333, 0.6667, 0.49], ["Ga", 0.8333, 0.1667, 0.49], ["N", 0.1667, 0.6667, 0.4762], ["N", 0.3333, 1.0, 0.4762], ["N", 0.1667, 0.1667, 0.4762], ["N", 0.3333, 0.5, 0.4762], ["N", 0.5, 0.8333, 0.4762], ["N", 0.5, 0.3333, 0.4762], ["N", 0.6667, 0.6667, 0.4762], ["N", 0.8333, 1.0, 0.4762], ["N", 0.6667, 0.1667, 0.4762], ["N", 0.8333, 0.5, 0.4762], ["N", 0.0, 0.8333, 0.4762], ["N", 1.0, 0.3333, 0.4762], ["Ga", 0.1667, 0.6667, 0.4343], ["Ga", 0.3333, 1.0, 0.4343], ["Ga", 0.1667, 0.1667, 0.4343], ["Ga", 0.3333, 0.5, 0.4343], ["Ga", 0.5, 0.8333, 0.4343], ["Ga", 0.5, 0.3333, 0.4343], ["Ga", 0.6667, 0.6667, 0.4343], ["Ga", 0.8333, 1.0, 0.4343], ["Ga", 0.6667, 0.1667, 0.4343], ["Ga", 0.8333, 0.5, 0.4343], ["Ga", 0.0, 0.8333, 0.4343], ["Ga", 1.0, 0.3333, 0.4343], ["N", 0.0, 0.5, 0.4206], ["N", 0.1667, 0.8333, 0.4206], ["N", 0.0, 0.0, 0.4206], ["N", 0.1667, 0.3333, 0.4206], ["N", 0.3333, 0.6667, 0.4206], ["N", 0.3333, 0.1667, 0.4206], ["N", 0.5, 0.5, 0.4206], ["N", 0.6667, 0.8333, 0.4206], ["N", 0.5, 0.0, 0.4206], ["N", 0.6667, 0.3333, 0.4206], ["N", 0.8333, 0.6667, 0.4206], ["N", 0.8333, 0.1667, 0.4206], ["Ga", 0.0, 0.5, 0.3786], ["Ga", 0.1667, 0.8333, 0.3786], ["Ga", 0.0, 0.0, 0.3786], ["Ga", 0.1667, 0.3333, 0.3786], ["Ga", 0.3333, 0.6667, 0.3786], ["Ga", 0.3333, 0.1667, 0.3786], ["Ga", 0.5, 0.5, 0.3786], ["Ga", 0.6667, 0.8333, 0.3786], ["Ga", 0.5, 0.0, 0.3786], ["Ga", 0.6667, 0.3333, 0.3786], ["Ga", 0.8333, 0.6667, 0.3786], ["Ga", 0.8333, 0.1667, 0.3786], ["N", 0.1667, 0.6667, 0.3649], ["N", 0.3333, 1.0, 0.3649], ["N", 0.1667, 0.1667, 0.3649], ["N", 0.3333, 0.5, 0.3649], ["N", 0.5, 0.8333, 0.3649], ["N", 0.5, 0.3333, 0.3649], ["N", 0.6667, 0.6667, 0.3649], ["N", 0.8333, 1.0, 0.3649], ["N", 0.6667, 0.1667, 0.3649], ["N", 0.8333, 0.5, 0.3649], ["N", 0.0, 0.8333, 0.3649], ["N", 1.0, 0.3333, 0.3649], ["H", 0.3333, 1.0, 0.3431], ["H", 0.1667, 0.1667, 0.3431], ["H", 0.3333, 0.5, 0.3431], ["H", 0.5, 0.8333, 0.3431], ["H", 0.6667, 0.6667, 0.3431], ["H", 0.6667, 0.1667, 0.3431], ["H", 0.8333, 0.5, 0.3431], ["H", 0.0, 0.8333, 0.3431], ["H", 1.0, 0.3333, 0.3431], ["Ga", 0.0093, 0.5092, 0.0003], ["Ga", 0.1707, 0.8396, 0.0022], ["Ga", 0.0006, 0.0051, 0.0007], ["Ga", 0.1647, 0.335, 0.9987], ["Ga", 0.3324, 0.6711, 0.9995], ["Ga", 0.3307, 0.1695, 0.996], ["Ga", 0.5031, 0.5096, 0.9955], ["Ga", 0.6688, 0.8422, 0.0002], ["Ga", 0.5005, 0.005, 0.9983], ["Ga", 0.6594, 0.3339, 0.9983], ["Ga", 0.8352, 0.6703, 0.0064], ["Ga", 0.8335, 0.1771, 0.0017], ["N", 0.1703, 0.673, 0.0152], ["N", 0.3369, 0.0089, 0.0132], ["N", 0.1683, 0.1695, 0.0135], ["N", 0.3349, 0.505, 0.0119], ["N", 0.4991, 0.8374, 0.0135], ["N", 0.4964, 0.3398, 0.0117], ["N", 0.6683, 0.6723, 0.0129], ["N", 0.8343, 0.0073, 0.014], ["N", 0.663, 0.1708, 0.0139], ["N", 0.8336, 0.501, 0.0125], ["N", 0.0007, 0.8374, 0.0146], ["N", 0.0036, 0.3417, 0.0146], ["Ga", 0.1677, 0.6671, 0.0563], ["Ga", 0.3354, 0.003, 0.0551], ["Ga", 0.1683, 0.1678, 0.0551], ["Ga", 0.3336, 0.5005, 0.0544], ["Ga", 0.4992, 0.8341, 0.0553], ["Ga", 0.4986, 0.3339, 0.054], ["Ga", 0.6644, 0.6665, 0.0558], ["Ga", 0.8335, 0.001, 0.0557], ["Ga", 0.6655, 0.1667, 0.0555], ["Ga", 0.8331, 0.4978, 0.0558], ["Ga", 0.0015, 0.8353, 0.0568], ["Ga", 0.0015, 0.3343, 0.0559], ["N", 0.0, 0.5, 0.0694], ["N", 0.1667, 0.8333, 0.0694], ["N", 0.0, 0.0, 0.0694], ["N", 0.1667, 0.3333, 0.0694], ["N", 0.3333, 0.6667, 0.0694], ["N", 0.3333, 0.1667, 0.0694], ["N", 0.5, 0.5, 0.0694], ["N", 0.6667, 0.8333, 0.0694], ["N", 0.5, 0.0, 0.0694], ["N", 0.6667, 0.3333, 0.0694], ["N", 0.8333, 0.6667, 0.0694], ["N", 0.8333, 0.1667, 0.0694], ["Ga", 0.0, 0.5, 0.1113], ["Ga", 0.1667, 0.8333, 0.1113], ["Ga", 0.0, 0.0, 0.1113], ["Ga", 0.1667, 0.3333, 0.1113], ["Ga", 0.3333, 0.6667, 0.1113], ["Ga", 0.3333, 0.1667, 0.1113], ["Ga", 0.5, 0.5, 0.1113], ["Ga", 0.6667, 0.8333, 0.1113], ["Ga", 0.5, 0.0, 0.1113], ["Ga", 0.6667, 0.3333, 0.1113], ["Ga", 0.8333, 0.6667, 0.1113], ["Ga", 0.8333, 0.1667, 0.1113], ["N", 0.1667, 0.6667, 0.125], ["N", 0.3333, 1.0, 0.125], ["N", 0.1667, 0.1667, 0.125], ["N", 0.3333, 0.5, 0.125], ["N", 0.5, 0.8333, 0.125], ["N", 0.5, 0.3333, 0.125], ["N", 0.6667, 0.6667, 0.125], ["N", 0.8333, 1.0, 0.125], ["N", 0.6667, 0.1667, 0.125], ["N", 0.8333, 0.5, 0.125], ["N", 0.0, 0.8333, 0.125], ["N", 1.0, 0.3333, 0.125], ["Ga", 0.1667, 0.6667, 0.167], ["Ga", 0.3333, 1.0, 0.167], ["Ga", 0.1667, 0.1667, 0.167], ["Ga", 0.3333, 0.5, 0.167], ["Ga", 0.5, 0.8333, 0.167], ["Ga", 0.5, 0.3333, 0.167], ["Ga", 0.6667, 0.6667, 0.167], ["Ga", 0.8333, 1.0, 0.167], ["Ga", 0.6667, 0.1667, 0.167], ["Ga", 0.8333, 0.5, 0.167], ["Ga", 0.0, 0.8333, 0.167], ["Ga", 1.0, 0.3333, 0.167], ["N", 0.0, 0.5, 0.1807], ["N", 0.1667, 0.8333, 0.1807], ["N", 0.0, 0.0, 0.1807], ["N", 0.1667, 0.3333, 0.1807], ["N", 0.3333, 0.6667, 0.1807], ["N", 0.3333, 0.1667, 0.1807], ["N", 0.5, 0.5, 0.1807], ["N", 0.6667, 0.8333, 0.1807], ["N", 0.5, 0.0, 0.1807], ["N", 0.6667, 0.3333, 0.1807], ["N", 0.8333, 0.6667, 0.1807], ["N", 0.8333, 0.1667, 0.1807], ["Ga", 0.0, 0.5, 0.2226], ["Ga", 0.1667, 0.8333, 0.2226], ["Ga", 0.0, 0.0, 0.2226], ["Ga", 0.1667, 0.3333, 0.2226], ["Ga", 0.3333, 0.6667, 0.2226], ["Ga", 0.3333, 0.1667, 0.2226], ["Ga", 0.5, 0.5, 0.2226], ["Ga", 0.6667, 0.8333, 0.2226], ["Ga", 0.5, 0.0, 0.2226], ["Ga", 0.6667, 0.3333, 0.2226], ["Ga", 0.8333, 0.6667, 0.2226], ["Ga", 0.8333, 0.1667, 0.2226], ["N", 0.1667, 0.6667, 0.2363], ["N", 0.3333, 1.0, 0.2363], ["N", 0.1667, 0.1667, 0.2363], ["N", 0.3333, 0.5, 0.2363], ["N", 0.5, 0.8333, 0.2363], ["N", 0.5, 0.3333, 0.2363], ["N", 0.6667, 0.6667, 0.2363], ["N", 0.8333, 1.0, 0.2363], ["N", 0.6667, 0.1667, 0.2363], ["N", 0.8333, 0.5, 0.2363], ["N", 0.0, 0.8333, 0.2363], ["N", 1.0, 0.3333, 0.2363], ["H", 0.3333, 1.0, 0.2582], ["H", 0.1667, 0.1667, 0.2582], ["H", 0.3333, 0.5, 0.2582], ["H", 0.5, 0.8333, 0.2582], ["H", 0.6667, 0.6667, 0.2582], ["H", 0.6667, 0.1667, 0.2582], ["H", 0.8333, 0.5, 0.2582], ["H", 0.0, 0.8333, 0.2582], ["H", 1.0, 0.3333, 0.2582], ["Y", 0.6845, 0.9904, 0.8139], ["Al", 0.1706, 0.6947, 0.9445], ["O", 0.0235, 0.4048, 0.7208], ["O", 0.6314, 0.8471, 0.7066], ["O", 0.8192, 0.1412, 0.641], ["O", 0.9424, 0.7005, 0.8408], ["Y", 0.2346, 0.6849, 0.7743], ["O", 0.6488, 0.8437, 0.9614], ["O", 0.4342, 0.0153, 0.8902], ["O", 0.0852, 0.3519, 0.8554], ["O", 0.3539, 0.9136, 0.7702], ["O", 0.1521, 0.3133, 0.9602], ["Y", 0.5422, 0.4451, 0.8679], ["Y", 0.0853, 0.3465, 0.8094], ["Y", 0.6242, 0.9906, 0.8853], ["O", 0.5252, 0.5954, 0.8292], ["O", 0.7263, 0.2049, 0.9068], ["O", 0.1043, 0.2226, 0.9053], ["Al", 0.8663, 0.5031, 0.6534], ["Al", 0.2787, 0.2231, 0.7733], ["O", 0.8239, 0.9681, 0.9035], ["Y", 0.1593, 0.9155, 0.7422], ["O", 0.9467, 0.5814, 0.6857], ["Y", 0.911, 0.6562, 0.8874], ["O", 0.4158, 0.6967, 0.7514], ["O", 0.9938, 0.2426, 0.7683], ["Y", 0.9498, 0.1331, 0.9383], ["Y", 0.9721, 0.0383, 0.8665], ["Al", 0.6646, 0.6585, 0.6553], ["O", 0.5468, 0.5041, 0.6358], ["Y", 0.8922, 0.9838, 0.766], ["O", 0.5909, 0.1272, 0.8049], ["Al", 0.3039, 0.1879, 0.831], ["O", 0.6374, 0.583, 0.7373], ["O", 0.935, 0.8264, 0.7473], ["O", 0.275, 0.5442, 0.8015], ["O", 0.7184, 0.0424, 0.7613], ["O", 0.3492, 0.376, 0.752], ["O", 0.0638, 0.9116, 0.883], ["Y", 0.3517, 0.0396, 0.6723], ["O", 0.471, 0.318, 0.9056], ["O", 0.2962, 0.0268, 0.8231], ["O", 0.4796, 0.3114, 0.8289], ["O", 0.212, 0.1871, 0.8605], ["Al", 0.6912, 0.1716, 0.6566], ["O", 0.2182, 0.5876, 0.6854], ["O", 0.933, 0.4331, 0.8201], ["O", 0.2216, 0.2437, 0.8059], ["O", 0.5105, 0.534, 0.9563], ["O", 0.1166, 0.6929, 0.734], ["Y", 0.8679, 0.3312, 0.8681], ["Al", 0.1985, 0.3245, 0.8764], ["O", 0.8433, 0.2101, 0.9633], ["Y", 0.3386, 0.359, 0.9344], ["O", 0.323, 0.6641, 0.6357], ["O", 0.4101, 0.1787, 0.7698], ["Al", 0.0254, 0.6233, 0.8235], ["Y", 0.857, 0.6098, 0.7579], ["Y", 0.522, 0.9098, 0.7389], ["O", 0.8805, 0.7294, 0.9293], ["O", 0.5259, 0.0349, 0.6427], ["Y", 0.3708, 0.6394, 0.8481], ["Y", 0.8185, 0.2358, 0.7351], ["O", 0.7844, 0.752, 0.6849], ["Y", 0.0871, 0.9134, 0.9315], ["O", 0.8245, 0.6339, 0.6397], ["Y", 0.2452, 0.8904, 0.8671], ["O", 0.1626, 0.9586, 0.6981], ["Al", 0.6437, 0.6937, 0.7103], ["Al", 0.0779, 0.571, 0.707], ["O", 0.1977, 0.6993, 0.8387], ["Y", 0.8233, 0.999, 0.6769], ["Y", 0.1228, 0.2806, 0.7312], ["O", 0.7963, 0.1124, 0.8522], ["O", 0.0346, 0.5405, 0.961], ["Y", 0.7616, 0.725, 0.8267], ["O", 0.1925, 0.3747, 0.6422], ["O", 0.6528, 0.3323, 0.9591], ["O", 0.3272, 0.6999, 0.9588], ["O", 0.6482, 0.8035, 0.6419], ["O", 0.0131, 0.5017, 0.6373], ["O", 0.3447, 0.188, 0.6398], ["Y", 0.3799, 0.3684, 0.6639], ["O", 0.9446, 0.4868, 0.9002], ["O", 0.7121, 0.6651, 0.8779], ["Y", 0.5312, 0.3479, 0.7355], ["O", 0.1599, 0.7603, 0.9102], ["O", 0.5258, 0.8598, 0.8446], ["O", 0.99, 0.9913, 0.9617], ["O", 0.1349, 0.0989, 0.7543], ["O", 0.6813, 0.8035, 0.7872], ["O", 0.3543, 0.4785, 0.8826], ["Y", 0.5003, 0.5936, 0.7807], ["Y", 0.5045, 0.1636, 0.9275], ["O", 0.3276, 0.1652, 0.9557], ["O", 0.7207, 0.3382, 0.6427], ["O", 0.9372, 0.1033, 0.7149], ["O", 0.729, 0.4178, 0.8577], ["O", 0.1658, 0.8305, 0.9636], ["O", 0.8914, 0.9661, 0.8202], ["O", 0.4302, 0.2557, 0.6959], ["O", 0.9671, 0.9691, 0.6447], ["O", 0.4096, 0.9099, 0.6995], ["O", 0.184, 0.8608, 0.6423], ["Al", 0.4954, 0.8363, 0.9469], ["O", 0.7143, 0.5546, 0.7939], ["Y", 0.8448, 0.379, 0.939], ["Y", 0.6937, 0.7451, 0.923], ["Y", 0.4441, 0.767, 0.6743], ["O", 0.7138, 0.1506, 0.6927], ["O", 0.0371, 0.6709, 0.7872], ["Y", 0.0043, 0.8167, 0.6699], ["Y", 0.6847, 0.3576, 0.8134], ["Al", 0.4165, 0.0565, 0.795], ["O", 0.5163, 0.5927, 0.6832], ["Al", 0.1737, 0.5214, 0.6507], ["O", 0.4997, 0.992, 0.9582], ["O", 0.7354, 0.3738, 0.7477], ["O", 0.5227, 0.8017, 0.9117]]}, "structure_after_r2scan": {"lattice_angstrom": [[9.567, 5.524, 0.0], [-9.567, 5.524, 0.0], [0.0, 0.0, 46.664]], "sites_fractional": [["Ga", 0.0042, 0.4974, 0.5972], ["Ga", 0.1728, 0.8332, 0.6035], ["Ga", 0.9971, 0.9937, 0.6055], ["Ga", 0.1708, 0.3313, 0.6021], ["Ga", 0.338, 0.6666, 0.5994], ["Ga", 0.3339, 0.162, 0.6016], ["Ga", 0.5067, 0.4976, 0.5978], ["Ga", 0.6668, 0.8307, 0.6028], ["Ga", 0.5031, 0.0017, 0.6029], ["Ga", 0.669, 0.3296, 0.6011], ["Ga", 0.8358, 0.6631, 0.5993], ["Ga", 0.8356, 0.1606, 0.6018], ["N", 0.17, 0.6674, 0.5867], ["N", 0.3367, 0.9976, 0.5879], ["N", 0.1641, 0.1615, 0.5892], ["N", 0.3372, 0.4974, 0.5869], ["N", 0.5039, 0.8359, 0.5883], ["N", 0.503, 0.3272, 0.5868], ["N", 0.672, 0.6687, 0.5866], ["N", 0.8342, 0.9945, 0.5884], ["N", 0.6704, 0.165, 0.5877], ["N", 0.8344, 0.4955, 0.5867], ["N", 0.004, 0.832, 0.5889], ["N", 0.0027, 0.3277, 0.5876], ["Ga", 0.1676, 0.6685, 0.5453], ["Ga", 0.3339, 0.9994, 0.5462], ["Ga", 0.1655, 0.1653, 0.5467], ["Ga", 0.3331, 0.4992, 0.5453], ["Ga", 0.5014, 0.8348, 0.5461], ["Ga", 0.5002, 0.3315, 0.5453], ["Ga", 0.6678, 0.6682, 0.5451], ["Ga", 0.8339, 0.9988, 0.5465], ["Ga", 0.6669, 0.1661, 0.546], ["Ga", 0.8326, 0.4992, 0.5449], ["Ga", 0.0016, 0.8346, 0.5466], ["Ga", 0.0002, 0.3313, 0.5455], ["N", 0.0, 0.5, 0.5319], ["N", 0.1667, 0.8333, 0.5319], ["N", 0.0, 0.0, 0.5319], ["N", 0.1667, 0.3333, 0.5319], ["N", 0.3333, 0.6667, 0.5319], ["N", 0.3333, 0.1667, 0.5319], ["N", 0.5, 0.5, 0.5319], ["N", 0.6667, 0.8333, 0.5319], ["N", 0.5, 0.0, 0.5319], ["N", 0.6667, 0.3333, 0.5319], ["N", 0.8333, 0.6667, 0.5319], ["N", 0.8333, 0.1667, 0.5319], ["Ga", 0.0, 0.5, 0.49], ["Ga", 0.1667, 0.8333, 0.49], ["Ga", 0.0, 0.0, 0.49], ["Ga", 0.1667, 0.3333, 0.49], ["Ga", 0.3333, 0.6667, 0.49], ["Ga", 0.3333, 0.1667, 0.49], ["Ga", 0.5, 0.5, 0.49], ["Ga", 0.6667, 0.8333, 0.49], ["Ga", 0.5, 0.0, 0.49], ["Ga", 0.6667, 0.3333, 0.49], ["Ga", 0.8333, 0.6667, 0.49], ["Ga", 0.8333, 0.1667, 0.49], ["N", 0.1667, 0.6667, 0.4762], ["N", 0.3333, 1.0, 0.4762], ["N", 0.1667, 0.1667, 0.4762], ["N", 0.3333, 0.5, 0.4762], ["N", 0.5, 0.8333, 0.4762], ["N", 0.5, 0.3333, 0.4762], ["N", 0.6667, 0.6667, 0.4762], ["N", 0.8333, 1.0, 0.4762], ["N", 0.6667, 0.1667, 0.4762], ["N", 0.8333, 0.5, 0.4762], ["N", 0.0, 0.8333, 0.4762], ["N", 1.0, 0.3333, 0.4762], ["Ga", 0.1667, 0.6667, 0.4343], ["Ga", 0.3333, 1.0, 0.4343], ["Ga", 0.1667, 0.1667, 0.4343], ["Ga", 0.3333, 0.5, 0.4343], ["Ga", 0.5, 0.8333, 0.4343], ["Ga", 0.5, 0.3333, 0.4343], ["Ga", 0.6667, 0.6667, 0.4343], ["Ga", 0.8333, 1.0, 0.4343], ["Ga", 0.6667, 0.1667, 0.4343], ["Ga", 0.8333, 0.5, 0.4343], ["Ga", 0.0, 0.8333, 0.4343], ["Ga", 1.0, 0.3333, 0.4343], ["N", 0.0, 0.5, 0.4206], ["N", 0.1667, 0.8333, 0.4206], ["N", 0.0, 0.0, 0.4206], ["N", 0.1667, 0.3333, 0.4206], ["N", 0.3333, 0.6667, 0.4206], ["N", 0.3333, 0.1667, 0.4206], ["N", 0.5, 0.5, 0.4206], ["N", 0.6667, 0.8333, 0.4206], ["N", 0.5, 0.0, 0.4206], ["N", 0.6667, 0.3333, 0.4206], ["N", 0.8333, 0.6667, 0.4206], ["N", 0.8333, 0.1667, 0.4206], ["Ga", 0.0, 0.5, 0.3786], ["Ga", 0.1667, 0.8333, 0.3786], ["Ga", 0.0, 0.0, 0.3786], ["Ga", 0.1667, 0.3333, 0.3786], ["Ga", 0.3333, 0.6667, 0.3786], ["Ga", 0.3333, 0.1667, 0.3786], ["Ga", 0.5, 0.5, 0.3786], ["Ga", 0.6667, 0.8333, 0.3786], ["Ga", 0.5, 0.0, 0.3786], ["Ga", 0.6667, 0.3333, 0.3786], ["Ga", 0.8333, 0.6667, 0.3786], ["Ga", 0.8333, 0.1667, 0.3786], ["N", 0.1667, 0.6667, 0.3649], ["N", 0.3333, 1.0, 0.3649], ["N", 0.1667, 0.1667, 0.3649], ["N", 0.3333, 0.5, 0.3649], ["N", 0.5, 0.8333, 0.3649], ["N", 0.5, 0.3333, 0.3649], ["N", 0.6667, 0.6667, 0.3649], ["N", 0.8333, 1.0, 0.3649], ["N", 0.6667, 0.1667, 0.3649], ["N", 0.8333, 0.5, 0.3649], ["N", 0.0, 0.8333, 0.3649], ["N", 1.0, 0.3333, 0.3649], ["H", 0.3333, 1.0, 0.3431], ["H", 0.1667, 0.1667, 0.3431], ["H", 0.3333, 0.5, 0.3431], ["H", 0.5, 0.8333, 0.3431], ["H", 0.6667, 0.6667, 0.3431], ["H", 0.6667, 0.1667, 0.3431], ["H", 0.8333, 0.5, 0.3431], ["H", 0.0, 0.8333, 0.3431], ["H", 1.0, 0.3333, 0.3431], ["Ga", 0.0058, 0.5071, 0.0001], ["Ga", 0.1692, 0.8394, 0.0016], ["Ga", 0.9993, 0.0029, 0.0006], ["Ga", 0.1615, 0.3328, 0.9983], ["Ga", 0.3287, 0.6681, 0.0003], ["Ga", 0.3298, 0.1681, 0.9972], ["Ga", 0.5018, 0.5078, 0.9968], ["Ga", 0.6673, 0.8394, 0.0006], ["Ga", 0.4993, 0.0017, 0.999], ["Ga", 0.6587, 0.3319, 0.9994], ["Ga", 0.8345, 0.6692, 0.0061], ["Ga", 0.8323, 0.1747, 0.0012], ["N", 0.1669, 0.6717, 0.015], ["N", 0.3358, 0.0065, 0.0134], ["N", 0.1663, 0.1684, 0.0136], ["N", 0.3319, 0.5021, 0.0123], ["N", 0.4971, 0.8341, 0.014], ["N", 0.4957, 0.3381, 0.0125], ["N", 0.6679, 0.6709, 0.0135], ["N", 0.8333, 0.0056, 0.0139], ["N", 0.6625, 0.168, 0.0141], ["N", 0.8323, 0.4999, 0.0129], ["N", 0.9999, 0.8363, 0.0147], ["N", 0.0015, 0.3403, 0.0144], ["Ga", 0.1671, 0.667, 0.0561], ["Ga", 0.3349, 0.0024, 0.0551], ["Ga", 0.1678, 0.1677, 0.055], ["Ga", 0.3328, 0.4997, 0.0545], ["Ga", 0.499, 0.8337, 0.0555], ["Ga", 0.4984, 0.3337, 0.0544], ["Ga", 0.6646, 0.6665, 0.0559], ["Ga", 0.8335, 0.001, 0.0555], ["Ga", 0.6656, 0.1662, 0.0555], ["Ga", 0.8331, 0.498, 0.0558], ["Ga", 0.0013, 0.8351, 0.0566], ["Ga", 0.0012, 0.3343, 0.0556], ["N", 0.0, 0.5, 0.0694], ["N", 0.1667, 0.8333, 0.0694], ["N", 0.0, 0.0, 0.0694], ["N", 0.1667, 0.3333, 0.0694], ["N", 0.3333, 0.6667, 0.0694], ["N", 0.3333, 0.1667, 0.0694], ["N", 0.5, 0.5, 0.0694], ["N", 0.6667, 0.8333, 0.0694], ["N", 0.5, 0.0, 0.0694], ["N", 0.6667, 0.3333, 0.0694], ["N", 0.8333, 0.6667, 0.0694], ["N", 0.8333, 0.1667, 0.0694], ["Ga", 0.0, 0.5, 0.1113], ["Ga", 0.1667, 0.8333, 0.1113], ["Ga", 0.0, 0.0, 0.1113], ["Ga", 0.1667, 0.3333, 0.1113], ["Ga", 0.3333, 0.6667, 0.1113], ["Ga", 0.3333, 0.1667, 0.1113], ["Ga", 0.5, 0.5, 0.1113], ["Ga", 0.6667, 0.8333, 0.1113], ["Ga", 0.5, 0.0, 0.1113], ["Ga", 0.6667, 0.3333, 0.1113], ["Ga", 0.8333, 0.6667, 0.1113], ["Ga", 0.8333, 0.1667, 0.1113], ["N", 0.1667, 0.6667, 0.125], ["N", 0.3333, 1.0, 0.125], ["N", 0.1667, 0.1667, 0.125], ["N", 0.3333, 0.5, 0.125], ["N", 0.5, 0.8333, 0.125], ["N", 0.5, 0.3333, 0.125], ["N", 0.6667, 0.6667, 0.125], ["N", 0.8333, 1.0, 0.125], ["N", 0.6667, 0.1667, 0.125], ["N", 0.8333, 0.5, 0.125], ["N", 0.0, 0.8333, 0.125], ["N", 1.0, 0.3333, 0.125], ["Ga", 0.1667, 0.6667, 0.167], ["Ga", 0.3333, 1.0, 0.167], ["Ga", 0.1667, 0.1667, 0.167], ["Ga", 0.3333, 0.5, 0.167], ["Ga", 0.5, 0.8333, 0.167], ["Ga", 0.5, 0.3333, 0.167], ["Ga", 0.6667, 0.6667, 0.167], ["Ga", 0.8333, 1.0, 0.167], ["Ga", 0.6667, 0.1667, 0.167], ["Ga", 0.8333, 0.5, 0.167], ["Ga", 0.0, 0.8333, 0.167], ["Ga", 1.0, 0.3333, 0.167], ["N", 0.0, 0.5, 0.1807], ["N", 0.1667, 0.8333, 0.1807], ["N", 0.0, 0.0, 0.1807], ["N", 0.1667, 0.3333, 0.1807], ["N", 0.3333, 0.6667, 0.1807], ["N", 0.3333, 0.1667, 0.1807], ["N", 0.5, 0.5, 0.1807], ["N", 0.6667, 0.8333, 0.1807], ["N", 0.5, 0.0, 0.1807], ["N", 0.6667, 0.3333, 0.1807], ["N", 0.8333, 0.6667, 0.1807], ["N", 0.8333, 0.1667, 0.1807], ["Ga", 0.0, 0.5, 0.2226], ["Ga", 0.1667, 0.8333, 0.2226], ["Ga", 0.0, 0.0, 0.2226], ["Ga", 0.1667, 0.3333, 0.2226], ["Ga", 0.3333, 0.6667, 0.2226], ["Ga", 0.3333, 0.1667, 0.2226], ["Ga", 0.5, 0.5, 0.2226], ["Ga", 0.6667, 0.8333, 0.2226], ["Ga", 0.5, 0.0, 0.2226], ["Ga", 0.6667, 0.3333, 0.2226], ["Ga", 0.8333, 0.6667, 0.2226], ["Ga", 0.8333, 0.1667, 0.2226], ["N", 0.1667, 0.6667, 0.2363], ["N", 0.3333, 1.0, 0.2363], ["N", 0.1667, 0.1667, 0.2363], ["N", 0.3333, 0.5, 0.2363], ["N", 0.5, 0.8333, 0.2363], ["N", 0.5, 0.3333, 0.2363], ["N", 0.6667, 0.6667, 0.2363], ["N", 0.8333, 1.0, 0.2363], ["N", 0.6667, 0.1667, 0.2363], ["N", 0.8333, 0.5, 0.2363], ["N", 0.0, 0.8333, 0.2363], ["N", 1.0, 0.3333, 0.2363], ["H", 0.3333, 1.0, 0.2582], ["H", 0.1667, 0.1667, 0.2582], ["H", 0.3333, 0.5, 0.2582], ["H", 0.5, 0.8333, 0.2582], ["H", 0.6667, 0.6667, 0.2582], ["H", 0.6667, 0.1667, 0.2582], ["H", 0.8333, 0.5, 0.2582], ["H", 0.0, 0.8333, 0.2582], ["H", 1.0, 0.3333, 0.2582], ["Y", 0.6428, 0.9503, 0.8154], ["Al", 0.1629, 0.6941, 0.9451], ["O", 0.0238, 0.4161, 0.7316], ["O", 0.6258, 0.8272, 0.7092], ["O", 0.8136, 0.1351, 0.641], ["O", 0.8986, 0.6411, 0.8405], ["Y", 0.1945, 0.6223, 0.7687], ["O", 0.6433, 0.8345, 0.962], ["O", 0.4149, 0.0005, 0.8944], ["O", 0.0546, 0.244, 0.8578], ["O", 0.3325, 0.8508, 0.7736], ["O", 0.1475, 0.312, 0.9596], ["Y", 0.5218, 0.4188, 0.8688], ["Y", 0.0606, 0.3079, 0.8127], ["Y", 0.598, 0.9678, 0.8877], ["O", 0.4998, 0.5586, 0.8333], ["O", 0.7044, 0.1843, 0.9085], ["O", 0.123, 0.163, 0.9076], ["Al", 0.8581, 0.493, 0.653], ["Al", 0.2699, 0.1924, 0.7747], ["O", 0.8079, 0.9568, 0.9043], ["Y", 0.1582, 0.9088, 0.7416], ["O", 0.9232, 0.5537, 0.6869], ["Y", 0.916, 0.6608, 0.8878], ["O", 0.3827, 0.6355, 0.7486], ["O", 0.9864, 0.2251, 0.7705], ["Y", 0.9498, 0.125, 0.9374], ["Y", 0.9333, 0.0111, 0.8656], ["Al", 0.6595, 0.6506, 0.6554], ["O", 0.5431, 0.4957, 0.636], ["Y", 0.904, 0.9827, 0.7727], ["O", 0.5653, 0.0908, 0.8012], ["Al", 0.2971, 0.162, 0.8271], ["O", 0.6403, 0.5561, 0.7347], ["O", 0.9344, 0.8164, 0.756], ["O", 0.2483, 0.5067, 0.8044], ["O", 0.7222, 0.02, 0.7621], ["O", 0.3443, 0.3481, 0.7541], ["O", 0.0598, 0.9011, 0.8788], ["Y", 0.3519, 0.0255, 0.6739], ["O", 0.4911, 0.3326, 0.9104], ["O", 0.2893, 0.9988, 0.8235], ["O", 0.4365, 0.2813, 0.8044], ["O", 0.3052, 0.2242, 0.8607], ["Al", 0.686, 0.1661, 0.6565], ["O", 0.1939, 0.5603, 0.6871], ["O", 0.915, 0.3885, 0.8252], ["O", 0.1651, 0.166, 0.806], ["O", 0.5097, 0.5324, 0.9579], ["O", 0.0881, 0.6836, 0.7333], ["Y", 0.8046, 0.2945, 0.8669], ["Al", 0.1997, 0.2766, 0.8783], ["O", 0.8462, 0.2051, 0.9627], ["Y", 0.3389, 0.359, 0.9355], ["O", 0.3187, 0.6545, 0.6383], ["O", 0.3563, 0.0977, 0.7632], ["Al", 0.0021, 0.5788, 0.8259], ["Y", 0.8498, 0.5947, 0.7578], ["Y", 0.5148, 0.8607, 0.7458], ["O", 0.8823, 0.7383, 0.9289], ["O", 0.5216, 0.0305, 0.6429], ["Y", 0.3432, 0.6096, 0.8504], ["Y", 0.8114, 0.2141, 0.7361], ["O", 0.782, 0.7427, 0.6849], ["Y", 0.0929, 0.9254, 0.929], ["O", 0.8221, 0.6273, 0.6395], ["Y", 0.245, 0.8718, 0.8665], ["O", 0.1562, 0.9481, 0.6974], ["Al", 0.6411, 0.6745, 0.7103], ["Al", 0.0564, 0.5537, 0.7082], ["O", 0.1622, 0.6567, 0.8457], ["Y", 0.8186, 0.9938, 0.6766], ["Y", 0.1231, 0.2782, 0.7333], ["O", 0.7575, 0.0768, 0.8532], ["O", 0.024, 0.5385, 0.9606], ["Y", 0.7347, 0.6888, 0.8275], ["O", 0.1882, 0.3654, 0.6422], ["O", 0.6533, 0.3249, 0.9606], ["O", 0.3173, 0.6951, 0.9601], ["O", 0.6466, 0.7967, 0.6423], ["O", 0.0083, 0.4959, 0.6375], ["O", 0.3404, 0.1732, 0.6403], ["Y", 0.3754, 0.353, 0.6637], ["O", 0.9019, 0.4628, 0.8966], ["O", 0.702, 0.6466, 0.8786], ["Y", 0.5201, 0.3227, 0.7357], ["O", 0.1444, 0.7471, 0.9104], ["O", 0.4782, 0.8342, 0.8487], ["O", 0.9897, 0.9891, 0.9617], ["O", 0.1225, 0.0915, 0.7519], ["O", 0.6126, 0.7674, 0.7895], ["O", 0.3202, 0.4505, 0.887], ["Y", 0.4694, 0.5458, 0.784], ["Y", 0.4965, 0.1562, 0.9298], ["O", 0.3269, 0.1647, 0.9574], ["O", 0.7137, 0.3309, 0.642], ["O", 0.9433, 0.1279, 0.7105], ["O", 0.6466, 0.3353, 0.8506], ["O", 0.1626, 0.8351, 0.9629], ["O", 0.8516, 0.9262, 0.8212], ["O", 0.4282, 0.2421, 0.6954], ["O", 0.9642, 0.9637, 0.6446], ["O", 0.4023, 0.8893, 0.7042], ["O", 0.1823, 0.8497, 0.6426], ["Al", 0.4882, 0.8252, 0.9483], ["O", 0.6925, 0.5384, 0.7926], ["Y", 0.8373, 0.3692, 0.9383], ["Y", 0.6825, 0.7274, 0.9235], ["Y", 0.4285, 0.7415, 0.6797], ["O", 0.7076, 0.1503, 0.6927], ["O", 0.0088, 0.6052, 0.7889], ["Y", 0.0011, 0.8107, 0.6687], ["Y", 0.6593, 0.3247, 0.8047], ["Al", 0.3891, 0.0092, 0.7926], ["O", 0.511, 0.5786, 0.6835], ["Al", 0.1654, 0.5089, 0.6514], ["O", 0.4963, 0.9836, 0.9593], ["O", 0.7128, 0.3387, 0.7538], ["O", 0.5076, 0.7803, 0.9135]]}, "definitions": "The barrier for holes is the channel's valence edge less the insulator's, and that for electrons is the insulator's conduction edge less the channel's. By our own rule, the glass's valence edge passes over one filled level for every 20 anions, which in oxides usually puts it 0.2 to 0.7 eV under the highest, and with nitrogen can put it further. Its conduction edge passes over up to as many empty levels that are spread over fewer than ten atoms.", "run_times": ["r²SCAN and HSE06 on the channel's crystal (4 atoms): 11 s on 16 vCPUs (Intel Xeon).", "melt, quench and vibrations of the glass with PET-MAD, 6 runs (100 atoms): 963 to 3,438 s each on 4 vCPUs (AMD EPYC, Intel Xeon).", "r²SCAN relaxation of the glass in the DFT code, 6 runs (100 atoms): 77 to 180 s each on 16 vCPUs (AMD EPYC, Intel Xeon).", "levels of the glass in the DFT code, once with HSE06 and twice with dielectric-dependent PBE0, 6 runs (100 atoms): 174 to 291 s each on 16 vCPUs (AMD EPYC, Intel Xeon).", "melt and quench of the insulator on the channel with PET-MAD, 10 runs (287 atoms): 664 to 2,624 s each on 16 vCPUs (AMD EPYC, Intel Xeon).", "r²SCAN relaxation of the stack in the DFT code, 10 runs (377 atoms): 373 to 701 s each on 16 vCPUs (AMD EPYC, Intel Xeon)."]}